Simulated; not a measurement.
{"formula": "EuAl2", "space_group": "Fd-3m", "property": "surface energy and work function", "of": {"face": "(1 0 0)", "termination": "half a plane of Al, with Eu at 1.00 Å beneath it as cut"}, "method": {"name": "r²SCAN on a slab", "program": "dft", "known_error": "In our r²SCAN tests on four faces of Fe and Ni, work functions were 0.25 to 1.0 eV too low, and Fe's mean surface energy matched measurement; other magnets' are untested."}, "notes": ["The slab was started in the crystal's magnetic order, and no other was tried at the face.", "The surface stress is rough: in our test on one face of a metal, it went from 0.8 to 1.9 N/m with the mesh and the thickness.", "The moments are sizes, for each element's outermost atoms, however deep those lie. Each is within a sphere whose radius is about 0.4 of its atom's shortest bond, so a change in that bond at the face changes the value by that alone.", "The cut leaves half of one plane on each side, and a face that ends in a whole plane can have very different values.", "The cut breaks 30.9 Eu–Al (3.33 Å), 12.4 Al–Al (2.84 Å) and 6.2 Eu–Eu (3.48 Å) bonds per nm², for the two new faces together.", "The slab is bare and stoichiometric. A learned potential (PET-OMat) chose its cut and starting positions, from which r²SCAN relaxed it. A reconstruction may have been missed, and no other thickness was tried.", "The remaining notes are on the crystal's structure and ground state.", "r²SCAN puts Eu's filled 4f levels too high, which narrows the gap of a compound of divalent Eu or closes it, and its volume can be 5% too small.", "r²SCAN can choose the wrong magnetic order in a metal."], "caution": "The crystal's structure or ground state is in some doubt; see the notes after the results.", "values": {"surface_energy_J_per_m2": 1.08, "work_function_eV": 3.11, "tensile_surface_stress_averaged_over_directions_N_per_m": 0.8, "outer_atoms_move_out_from_slab_middle_A": {"Al": -0.26}, "moment_within_spheres_of_topmost_atoms_μB": {"Eu": 6.99}, "their_moment_within_spheres_in_the_crystal_μB": {"Eu": 6.86}}, "structure": {"origin_choice": 2, "cell": {"a": 8.042}, "sites": [["Eu", "8a", 0.125, 0.125, 0.125], ["Al", "16d", 0.5, 0.5, 0.5]], "relaxed_in": "r²SCAN", "starting_structure": "a calculated one from the Materials Project", "slab": {"atoms": 48, "thickness_A": 16.1, "surface_cell": {"a": 5.69, "b": 11.37, "gamma": 90.0}}}, "ground_state": {"method": "r²SCAN", "program": "dft", "energy_above_hull_meV_per_atom": 0, "magnetic_order": "antiferromagnetic"}, "notes_on_the_results": {"notes": ["Another cut of this face gives 1.15 J/m², as the mean of its two sides.", "The remaining notes are on the crystal's structure and ground state.", "Learned potentials relaxed some other structures of this formula and put them higher, and DFT didn't calculate them, so one may still be lower."]}, "run_times": {"this_property": ["The learned potential PET-OMat, first guess at the structure, which DFT may not use (12 atoms): 9 s on 4 vCPUs (Intel Xeon).", "The learned potential PET-OMat, screening and relaxations of candidate slabs, 3 runs (at most 96 atoms): from 44 s (1 face) to 2.5 min (7 faces) on 16 vCPUs (AMD EPYC), summing to 4.1 min.", "r²SCAN relaxation in a fixed cell, 6 runs (spin-polarised, cell with vacuum): from 51 s (24 atoms, 35 k-points, 4 steps) to 2.2 min (36 atoms, 28 k-points, 4 steps) on 16 vCPUs, summing to 8.2 min.", "r²SCAN single point, 10 runs (spin-polarised): from 22 s (12 atoms, 900 k-points) to 3.2 min (24 atoms, 70 k-points, cell with vacuum) on 16 vCPUs, summing to 15 min.", "Together these used 7.4 vCPU-hours.", "These runs were for 6 cuts of its faces together."]}}